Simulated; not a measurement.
{"fragment": "CH2OH", "formula": "CH3O", "covered_by": "acac*, 3 in the cell, or 1.9 a nm²", "abbreviations": {"acac": "acetylacetonate, C5H7O2"}, "face": "Ir(111)", "about": "Part of a network of reactions for the thermal atomic layer deposition of Ir on itself. The slab was cut from the crystal at rev-vdW-DF2's lattice (a = 3.859 Å), and is 11.1 Å thick, with its lowest 67% of atoms held. In rev-vdW-DF2's tests of this slab with Cl, CO and an adatom, a finer k-mesh than the energies' moved an energy of adsorption by up to 0.02 eV (1.0%), a wider cell (where the site was the same) by 0.05 eV (2.3%), and more held layers by 0.06 eV (2.9%), where the percentages are of those energies' mean size.", "method": "Plane-wave PAW DFT in our DFT code. rev-vdW-DF2 made the structures and vibrations, from starts that learned potentials proposed, and r²SCAN+rVV10, optB88-vdW and RPBE are single points on those structures. optB88-vdW is close kin to rev-vdW-DF2, so their agreement shows little. RPBE has no dispersion, so it binds large fragments too weakly, to the slab and to each other. A star marks what is adsorbed. Energies are electronic, with no zero-point energy unless they say so. PET-MAD ran with D3 dispersion. The slab is Ir150, with its lowest 100 atoms held, in a cell of 1.61 nm² by 30 Å, with a dipole correction. Its k-mesh is 2×2 shifted for structures and 3×3 shifted for energies, which are extrapolated from a Gaussian smearing of 0.2 eV. Each energy had a search for lower electronic states. rev-vdW-DF2's also tested for a magnet, and the other methods have spin only where it found one. In a bond or a structure the slab's atoms are marked (s) and the layer's (l), and z is from the slab's highest atom under the layer alone. Atoms count as bonded within 1.22 times the sum of their covalent radii plus 0.1 Å, and hollows of different stacking aren't told apart. Wavenumbers are with the slab held still, so by the reduced mass the stretch of a bond to one of its atoms is too low, by up to about half where that atom is much the lighter. The layer is held still too, so the stretch of a heavy atom's bond to one of its light atoms can be several times too low. The layer's copies are spectators, and whatever the equation names is added to them. Every structure has that same count, which stay whole on the slab but are arranged anew, and its energy is taken against the layer alone, as its own search arranged it, which needn't be the lowest way. What is added can squeeze the spectators into the rest of a small cell, which can cost more than on a wide face at this coverage. Only a metal atom that is added, bare or in a complex, may bond to spectators, and not if one of its ligands is their like. Any other bond to one counts as another species, and so as another step. Whether such a layer would form, or last at a process's temperature, isn't tested here.", "the_layer_alone_in_rev-vdW-DF2": {"copies_by_their_bonds": {"C to 1 Ir (×2); O to 1 Ir (×2)": 3}}, "known_errors": ["Against 9 binding energies of H, O and small molecules on Ru, Rh and Ir, derived from measurements, the mean absolute error was 0.33 eV (29% of the mean size) in rev-vdW-DF2, 0.49 (43%) in r²SCAN+rVV10, 0.33 (29%) in optB88-vdW and 0.29 (25%) in RPBE. In rev-vdW-DF2, all of them were too strong. RPBE's error is mostly that of NH₃ and two alkanes, which it binds too weakly or not at all. In rev-vdW-DF2, 7 differences between them of over 0.2 eV (0.61 on average) were 25% off, and 100% had the right sign. So rev-vdW-DF2 missed our pass mark (0.2 eV and 25%, with differences under 50% off and 85% right in sign). Trends between faces are barely tested. No measured case had a halogen, a precursor or a large ligand, or was on Mo or a compound.", "That check is of clean faces. Among spectators only two values were checked, water's binding among O on Ru and CO's barrier to burning among O on Rh (with 0.44 of a layer, against the measured 0.5), and the mean absolute error was 0.18 eV (20% of the mean size) in rev-vdW-DF2, 0.33 (37%) in r²SCAN+rVV10, 0.18 (21%) in optB88-vdW and 0.27 (30%) in RPBE. These are too few for a pass.", "A lower arrangement may exist. A fragment that is no step's reactant has seldom had such a start.", "Of 161 random states and tops on covered faces, a search twice as long from another seed found one lower by over 0.1 eV for 29 (18%), by 1.12 eV at most, and only a higher one for 25. It found one for 1 of the 2 that had none.", "In 14 random cases with no spin in the narrower cells, VASP's r²SCAN+rVV10 gave the saddles' heights over their two ends within 0.008 eV of this program's on average (1.0% of their mean size), and 0.04 eV at worst."], "search": "The learned potential PET-MAD relaxed 73 starts, and then 48 changes to the lowest. Some were set aside, as a spectator broke up (8 starts); it bonded to a spectator (6 starts). Another learned potential relaxed the lowest again. DFT relaxed 4 of the proposed structures.", "reaction": "CH4(g) + H2O(g) → CH2OH* + 1.5 H2(g)", "its_energy_eV": {"covered": {"rev-vdW-DF2": 0.71, "r²SCAN+rVV10": 0.68, "optB88-vdW": 0.67, "RPBE": 1.64, "range": "0.97 eV, 105% of their mean size (0.04 eV without RPBE)", "signs": "agree"}, "clean": {"rev-vdW-DF2": 0.74, "r²SCAN+rVV10": 0.68, "optB88-vdW": 0.73, "RPBE": 1.61}}, "rise_from_the_clean_face_eV": {"rev-vdW-DF2": -0.03, "r²SCAN+rVV10": 0.0, "optB88-vdW": -0.07, "RPBE": 0.03, "range": "0.10 eV, of values near zero (0.07 eV without RPBE)", "signs": "too near zero to tell"}, "in_rev-vdW-DF2": {"bonded": "C to 1 Ir; O to 1 Ir", "bonded_on_the_clean_face": "C to 1 Ir; O to 1 Ir", "bonds_to_the_slab_Å": {"C1–Ir(s)": [2.1], "O4–Ir(s)": [2.19]}, "own_bonds_Å": {"C1–H2": 1.1, "C1–H3": 1.1, "C1–O4": 1.47, "O4–H5": 1.01}, "bader_charge_e": -0.08, "bader_charges_e": {"C1": 0.27, "H2": 0.03, "H3": 0.03, "O4": -1.02, "H5": 0.61}, "work_function_eV": {"the_layer_alone": 4.07, "with_it": 3.95}, "wavenumbers_cm-1": "139 187 236 347 544 705 811 903 1060 1157 1217 1392 2942 3016 3057", "to_the_nearest_spectators_Å": ["H5–O(l) 1.78", "H3–H(l) 3.56", "H5–O(l) 4.27"], "structure_Å": "C1 0.00 0.00 2.03; H2 0.93 -0.12 2.60; H3 -0.68 0.72 2.51; O4 -0.64 -1.32 2.02; H5 -1.63 -1.33 2.23; Ir(s) 0.46 0.55 0.06; Ir(s) -0.83 -1.80 -0.11; O(l) -3.15 -2.18 1.92; H(l) -2.36 3.83 2.91; O(l) -5.55 0.31 1.86"}, "notes": ["Some of the clean face's values are from a cell of another width."], "run_times": ["a search for a fragment's layers with the learned potential PET-MAD (276 atoms): 7,503 s on 16 vCPUs (AMD EPYC).", "anneals by molecular dynamics, and relaxations with a learned potential, and not DFT (192 atoms): 112 s on one shared H100.", "relaxations with a learned potential, and not DFT, 2 runs (192 to 197 atoms): 2 to 3 s each on one shared H100.", "rev-vdW-DF2 relaxation of a slab in our DFT code, 8 runs (192 to 197 atoms): 401 to 1,039 s each on 16 vCPUs (AMD EPYC, Intel Xeon).", "a run of our DFT code that needed more memory, 3 runs (192 to 197 atoms): 279 to 392 s each on 16 vCPUs (AMD EPYC).", "rev-vdW-DF2 single point on a slab in our DFT code, with a search for lower electronic states, 3 runs (192 to 197 atoms): 755 to 1,033 s each on 32 vCPUs (AMD EPYC).", "a search for a fragment's poses with the learned potential PET-MAD (155 atoms): 432 s on 16 vCPUs (Intel Xeon).", "a search for a fragment's poses among spectators with the learned potential PET-MAD (197 atoms): 1,062 s on 16 vCPUs (Intel Xeon).", "r²SCAN+rVV10 single point on a slab in our DFT code, with a search for lower electronic states, 2 runs (192 to 197 atoms): 957 to 1,448 s each on 16 vCPUs (AMD EPYC, Intel Xeon).", "optB88-vdW single point on a slab in our DFT code, with a search for lower electronic states, 2 runs (192 to 197 atoms): 366 to 463 s each on 16 vCPUs (AMD EPYC, Intel Xeon).", "RPBE single point on a slab in our DFT code, with a search for lower electronic states, 2 runs (192 to 197 atoms): 189 to 283 s each on 16 vCPUs (AMD EPYC, Intel Xeon).", "rev-vdW-DF2 single point on a slab in our DFT code, with a search for lower electronic states (192 atoms): 160 s on 16 vCPUs (AMD EPYC).", "rev-vdW-DF2 force constants of an adsorbate by finite differences in our DFT code (197 atoms): 1,644 s on 16 vCPUs (AMD EPYC)."]}